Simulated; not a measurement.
{"formula": "NiVTe", "space_group": "P-3m1", "property": "magnetocrystalline anisotropy and orbital moments", "method": {"name": "r²SCAN with spin–orbit coupling, in the projected form, by second variation, summed by tetrahedra", "program": "dft", "known_error": "On 20 ferromagnetic metals in our tests, given their measured structures and orders, it had the measured easy direction for 16 and the anisotropy constant within a factor of two for 10, but another order can reverse its sign. r²SCAN has no unique form for spins that can tilt. On 60 random magnets with small cells, in the DFT code but with smearing, older PAW data and coarser k-meshes, the spin–orbit part in its multicollinear form, which we trust less, differed from the projected form's by a median of 21%, and had the other sign for 6. In the projected form, second variation came within 10% of self-consistent runs for 56 of the 58 of those that had both."}, "notes": ["The anisotropy is for 0 K, and includes the dipolar energy. We haven't tested the orbital moments against measurements.", "The remaining notes are on the crystal's structure and ground state.", "r²SCAN+rVV10 can give a metal moments that are too large, or that the real one lacks, and can choose the wrong order."], "structure": {"cell": {"a": 4.072, "c": 7.752}, "sites": [["Ni", "2c", 0, 0, 0.1574], ["V", "2d", "1/3", "2/3", 0.0634], ["Te", "2d", "1/3", "2/3", 0.7054]], "relaxed_in": "r²SCAN+rVV10", "starting_structure": "a calculated one from the Alexandria database"}, "values": {"anisotropy_constant_MJ_per_m3": 0.027, "anisotropy_energy_meV_per_magnetic_atom": 0.0092, "easy_axis": "c", "direction_is_clear_of_the_k_point_error": false, "orbital_moments_μB": {"spins along c": {"V": -0.005, "Te": 0.001}, "spins along a": {"V": 0.011, "Te": 0.002}}}, "ground_state": {"method": "r²SCAN+rVV10", "program": "dft", "energy_above_hull_meV_per_atom": 157, "magnetic_order": "ferrimagnetic", "kind_of_order_is_decided_in_this_method": false}, "notes_on_the_results": {"notes": ["In the calculated order, spins are opposed in all of the V–V pairs at 2.55 Å. The real crystal's pattern can be another.", "Spin–orbit coupling is added to the collinear state by second variation. In r²SCAN the spin moments within atomic spheres are Ni 0.13 and −0.08; V 1.03 and −0.86 μB.", "The easy axis comes out as c. Spins at right angles to it, along a, cost 0.0092 meV per magnetic atom more, so K = 0.027 MJ/m³, to within about 0.051 from the k-points and how they are summed. K is too near its error, so which direction is easier isn't settled.", "In meV per magnetic atom, the energy along a less that along c is made of +0.044 from spin–orbit coupling in second variation with smearing, −0.035 from removing the smearing and +0.000 from the dipolar fields between the atoms (without a sample's shape). Half the change in each element's spin–orbit energy is Ni −0.017, V +0.088, Te −0.018. That splits what two elements cause together equally between them, and would add up to the first part if second order were exact. The shares leave out what removing the smearing adds, so they are at best a rough guide to which element causes the anisotropy.", "Orbital moments are means over a site's atoms, projected on orthogonalised (Löwdin) atomic orbitals, in second variation, and positive where parallel to the atom's spin.", "The dipolar part is summed over the spin density of the run without spin–orbit coupling. It leaves out each atom's field on itself, taking an atom to be all the points that lie nearest to it. With touching spheres as the atoms, it would be +0.0011 meV per magnetic atom, in place of +0.0003.", "In its projected form, r²SCAN sees the spin density only along the direction that is being tested, so a tilt of the spins away from that direction has no exchange field.", "The finest k-mesh has 10,935 points. The directions' energies are summed on it by tetrahedra, which have no smearing but converge more slowly with the k-mesh. The density, the spin and orbital moments and the elements' shares have a Gaussian smearing of 0.1 eV. The PAW data and the cutoff, of 528 eV, are the defaults of the DFT code."]}, "run_times": {"this_property": ["r²SCAN single point (6 atoms, 405 k-points, spin-polarised): 47 s on 4 vCPUs (Intel Xeon).", "NumPy and SciPy, dipolar sum over the spin density: 5 s on 4 vCPUs (Intel Xeon).", "r²SCAN single point with force-theorem magnetic anisotropy, continued from the converged state, 2 runs (6 atoms, 405 k-points, spin-polarised): 7.1 min (3,240-point k-mesh for the non-self-consistent bands) and 12 min (10,935-point k-mesh for the non-self-consistent bands) on 4 vCPUs (Intel Xeon).", "Together these used 80 vCPU-minutes."]}}